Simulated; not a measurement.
{"formula": "BeMnSi2O6", "space_group": "C2/c", "property": "orbital make-up of the electronic states", "method": {"name": "r²SCAN+U (U = 1.7 eV on Mn), with Löwdin's projections of the states", "program": "our DFT code", "known_error": "In our tests on eleven compounds of Cr to Ni, VASP's U, which acts on other orbitals than our DFT code's, gave the d states 1 to 9 points more of the valence edge, in one made the lowest empty state another band's, and moved the d states' centre up by up to 0.4 eV and the anion's p down by up to 0.6 in the five where those were compared, while another choice of orbitals often changes a share by 10 to 60% of itself."}, "notes": ["Our DFT code projects the states on free atoms' orbitals, made orthogonal by Löwdin's method, and our own script averages over energy, so counts and shares are approximate.", "A shell's centre is the mean energy of the middle 80% of its filled states, over all its element's atoms, and its marks are the means around their 10% and 90% points. Its count includes its share of the bonds, so a formally empty shell has one too.", "What a shell has below the lowest energy that is counted, as in the 2s bands of N, O and F, is left out, so its count can be short.", "Energies are from the valence-band top, and states are counted down to −12 eV. A shell may have gaps between its marks, so its centre is a mean and needn't be a level. Weight in a distant band can pull a mark far out, and the centre too.", "The U lowers the filled states of the shell that it acts on and raises the empty ones, so these figures depend on its size.", "The shares of the highest filled and the lowest empty state are means over any states that are degenerate with them. Those within 0.3 eV can differ, since a flatter band nearby can outweigh that state.", "The remaining notes are on the crystal's structure and ground state.", "In our tests on oxides of divalent Mn or Ni, the gap in r²SCAN with a U was mostly too narrow, by up to 1.8 eV.", "r²SCAN+U can choose the wrong magnetic order, or give one to a crystal that really has none."], "caution": "Some of these results are doubtful; see the notes after them.", "values": {"filled_shells": {"Mn 3d": {"electrons_per_atom": 5.2, "centre_eV": -2.29, "lower_mark_eV": -4.8, "upper_mark_eV": -0.4}, "Si 3p": {"electrons_per_atom": 0.9, "centre_eV": -5.87, "lower_mark_eV": -7.8, "upper_mark_eV": -3.3}, "O 2p": {"electrons_per_atom": 5.2, "centre_eV": -4.12, "lower_mark_eV": -7.5, "upper_mark_eV": -1.9}}, "shares_within_0.3_eV_of_the_valence_band_top_percent": {"Mn 3d": 52, "O 2p": 43, "Si 3p": 1, "the rest": 4}, "shares_within_0.3_eV_of_the_conduction_band_bottom_percent": {"Mn 3d": 12, "O 2p": 3, "Si 3p": 2, "the rest": 83}, "shares_of_the_highest_filled_state_percent": {"Mn 3d": 51, "O 2p": 43, "Si 3p": 1, "the rest": 4}, "shares_of_the_lowest_empty_state_percent": {"Mn 3d": 8, "O 2p": 2, "the rest": 90}}, "structure": {"cell": {"a": 9.617, "b": 9.355, "c": 5.253, "beta": 113.98}, "sites": [["Be", "4e", 0, 0.2004, 0.25], ["Mn", "4e", 0, 0.8763, 0.25], ["Si", "8f", 0.1942, 0.4143, 0.6792], ["O", "8f", 0.0998, 0.2704, 0.5529], ["O", "8f", 0.1197, 0.0965, 0.1821], ["O", "8f", 0.1523, 0.4656, 0.9362]], "relaxed_in": "r²SCAN+U (U = 1.7 eV on Mn)", "starting_structure": "a calculated one from the Alexandria database"}, "ground_state": {"method": "r²SCAN+U", "program": "our DFT code", "energy_above_hull_meV_per_atom": 18, "magnetic_order": "antiferromagnetic"}, "notes_on_the_results": {"notes": ["The rest of the states lies in shells that aren't named, such as most elements' outer s, or in no orbital, as between the atoms. At the conduction-band bottom it is so large that the named shells are a poor description. Most metals' empty p shells aren't projected on, so their neighbours' counts and shares take in part of that weight."]}, "run_times": {"this_property": ["Our DFT code, r²SCAN+U single point with density of states (40 atoms, 45 k-points, 462-point k-mesh for the density of states, spin-polarised): 4.9 min on 16 vCPUs (Intel Xeon)."]}}